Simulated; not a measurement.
{"formula": "Mg2Sn", "space_group": "Fm-3m", "property": "the elastic constants, and the bulk, shear and Young's moduli", "method": {"name": "small strains, starting from the crystal as relaxed in AM05", "program": "VASP 6.6.1", "run_in": "AM05", "as_run": ["VASP strained the relaxed crystal, in AM05."], "in_general": "The cell is strained slightly along each independent direction, its atoms are relaxed, and the elastic constants are read from the stresses, in the ground state's own method and magnetic order. The moduli are Hill's means for a dense polycrystal at 0 K. They say how a perfect crystal gives at first, and nothing of when it yields or breaks. Our DFT code, VASP or ABINIT gives the forces and stresses, and our own scripts fit the constants to them. Outside our DFT code they also relax the atoms, and they correct VASP's stress for its cutoff."}, "notes": ["VASP strained the relaxed crystal, in AM05."], "values": {"bulk_modulus_in_GPa": 43, "shear_modulus_in_GPa": 30, "Young's_modulus_in_GPa": 72}, "structure": {"cell": {"a": 6.756}, "sites": [["Mg", "8c", 0.25, 0.25, 0.25], ["Sn", "4a", 0, 0, 0]], "relaxed_in": "AM05", "starting_structure": "a measured one from the Crystallography Open Database"}, "notes_on_the_results": {"notes": ["Elastic constants in GPa (atoms relaxed under strains of about 2%): C₁₁ = 76.4, C₁₂ = 26.3, C₄₄ = 33.0.", "A polycrystal, by Hill's mean: bulk modulus 43.0 GPa, shear modulus 29.6 GPa, Young's modulus 72.1 GPa, Poisson's ratio 0.22."]}, "run_times": {"this_calculation": ["The learned potential PET-OMat, finite-difference Hessian to precondition DFT's relaxation, 2 runs (3 atoms): 7 to 9 s each on 4 vCPUs (AMD EPYC).", "VASP, AM05 relaxation in a fixed cell for the elastic constants, 2 runs (3 atoms, 16×16×16 k-mesh): 3.4 min (3 steps) and 3.4 min (2 steps) on 16 vCPUs.", "Together these used 1.8 vCPU-hours."]}}